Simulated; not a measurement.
{"formula": "Mg2SnS", "space_group": "R-3m", "property": "Mössbauer parameters", "of": {"nucleus": "119Sn"}, "method": {"name": "r²SCAN", "program": "dft", "known_error": "In our tests its isomer shifts missed 27 measured ones by 0.12 mm/s on average, and its splittings were typically a quarter off, and too large for tin(II)."}, "notes": ["The parameters are for atoms at rest. Velocities are for the γ ray of 23.87 keV. The splitting has the sign of eQVzz, for the excited level's tabulated quadrupole moment Q of −132 mb (Stone, IAEA, INDC(NDS)-0833, 2021).", "The isomer shift is against CaSnO₃ or SnO₂, from the density at the nucleus by a straight line that is fitted to the measured shifts of 27 sites. How well it ranks similar crystals hasn't been tested.", "Spin–orbit coupling is left out, which can move the gradients at and beside Sn. In our tests it moved some heavy elements' by next to nothing, and Bi's in Bi₂Se₃ by over half."], "values": {"sites": {"Sn": {"isomer_shift_mm_per_s": 2.31, "quadrupole_splitting_mm_per_s": 2.74, "Vzz_1e21_V_per_m2": -33.0, "asymmetry": 0, "Vzz_axis": "along c"}}}, "structure": {"cell": {"a": 3.613, "c": 22.304}, "sites": [["Mg", "6c", 0, 0, 0.2343], ["Sn", "3a", 0, 0, 0], ["S", "3b", 0, 0, 0.5]], "relaxed_in": "r²SCAN", "starting_structure": "a calculated one from the Alexandria database"}, "ground_state": {"method": "r²SCAN", "program": "dft", "energy_above_hull_meV_per_atom": 80, "magnetic_order": "none"}, "notes_on_the_results": {"notes": ["By Löwdin's projections, Sn's valence shell holds 1.77 s and 3.45 p electrons, of which the p orbital along the axis of Vzz holds 1.58 electrons, and the two across it 0.94 each on average. These counts move charge from anions to cations, so they compare only between sites with like neighbours, and to about 0.03 electron. In our tests such counts followed large changes of a gradient, but not always those of about 10%. In a few test crystals an s electron was worth about +3.6 mm/s of shift, and a p electron −0.4."]}, "run_times": {"this_property": ["r²SCAN single point with electric field gradients, 2 runs (4 atoms): 7 s (6,125 k-points) and 14 s (12,500 k-points) on 16 vCPUs (AMD EPYC).", "r²SCAN single point (4 atoms, 2,700 k-points): 15 s on 4 vCPUs (AMD EPYC).", "Together these used 6.6 vCPU-minutes."]}}